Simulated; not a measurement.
{"formula": "Sr2NiRuO6", "space_group": "Fm-3m", "property": "Mössbauer parameters", "of": {"nucleus": "99Ru"}, "method": {"name": "r²SCAN", "program": "dft", "known_error": "In our tests its isomer shifts missed 11 measured ones by 0.06 mm/s on average, of a range of 1.9."}, "notes": ["The parameters are for atoms at rest. Velocities are for the γ ray of 89.4 keV. They are calculated without the U, on the structure and in the magnetic order that r²SCAN+U gave.", "The hyperfine field rests on the calculated magnetic order, leaves out its orbital and dipolar parts, which can be as large, and isn't given as a value. In our tests on two oxides, with parallel spins, it was 0.9 and 2.9 times the measured one.", "The isomer shift is against Ru metal, from the density at the nucleus by a straight line that is fitted to the measured shifts of 11 sites. Four of those are complex ions, which we calculated in salts of our own choice.", "The remaining notes are on the crystal's structure and ground state.", "r²SCAN+U can choose the wrong magnetic order, or give one to a crystal that really has none."], "caution": "The crystal's structure or ground state is in some doubt; see the notes after the results.", "structure": {"cell": {"a": 7.836}, "sites": [["Sr", "8c", 0.25, 0.25, 0.25], ["Ni", "4a", 0, 0, 0], ["Ru", "4b", 0.5, 0.5, 0.5], ["O", "24e", 0.2568, 0, 0]], "relaxed_in": "r²SCAN+U (U = 2.4 eV on Ni)", "starting_structure": "a calculated one from the Materials Project"}, "values": {"sites": {"Ru": {"isomer_shift_mm_per_s": 0.26, "quadrupole_coupling_mm_per_s": 0, "contact_hyperfine_field_T": null}}}, "ground_state": {"method": "r²SCAN+U", "program": "dft", "energy_above_hull_meV_per_atom": 12, "magnetic_order": "ferromagnetic"}, "notes_on_the_results": {"notes": ["At Ru the calculation gives a contact hyperfine field of −18.5 T, counted as positive along the crystal's net spin moment.", "By Löwdin's projections, Ru's d orbitals hold 5.95 electrons. These counts move charge from anions to cations, so they compare only between sites with like neighbours, and to about 0.03 electron.", "The remaining notes are on the crystal's structure and ground state.", "The Ru ions lie on a symmetry axis and, by a rough count from the net moment, may have their d level partly filled. Uniform strains that split it led to no clearly lower state, but no run started from a Jahn–Teller distortion that alternates from ion to ion. So r²SCAN+U could have missed a gap that needs such a distortion, or an order of the orbitals or charges.", "The electrons with a U may settle in several states, and this is the lowest that a search found in this cell.", "The crystal comes out as a metal with its U, which suits insulators: a U favours moments, and an order of charges or orbitals that would open a gap can be missed.", "The ground state leaves out spin–orbit coupling, which is strong on Ru, and can change or remove the moments, and with them the order and any gap."]}, "run_times": {"this_property": ["r²SCAN single point, 3 runs (10 atoms, spin-polarised): from 9 s (4×4×4 k-mesh) to 26 s (9×9×9 k-mesh) on 4 vCPUs (AMD EPYC), summing to 60 s.", "r²SCAN single point with electric field gradients, 2 runs (10 atoms, spin-polarised): 17 s (12×12×12 k-mesh) and 22 s (15×15×15 k-mesh) on 16 vCPUs (AMD EPYC).", "Together these used 14 vCPU-minutes."]}}